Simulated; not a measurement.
{"formula": "LiNbO3", "space_group": "R-3", "property": "pair of antisites", "of": {"defect": "Li and Nb on each other's sites", "charge": 0}, "method": {"name": "r²SCAN supercell, relaxed in a fixed cell", "program": "dft", "known_error": "It wasn't checked against measurement; in our tests larger cells changed it by up to 0.52 eV, and may change it by more where the two atoms aren't neighbours or leave their sites."}, "notes": ["Only the neutral defect was calculated, though in a crystal with a gap a charged one may cost less.", "The remaining notes are on the crystal's structure and ground state.", "A real form can lie above another if it is made at high pressure or temperature. DFT can also misrank two forms, as r²SCAN puts rutile above anatase, and hcp Co above bcc.", "In a wide-gap oxide of Ti, V, Nb, Ta, Mo or W, the gap in r²SCAN is typically 0 to 15% below the measured edge of absorption, by our tests."], "caution": "Some of these results are doubtful; see the notes after them.", "structure": {"cell": {"a": 5.209, "c": 14.218}, "sites": [["Li", "6c", 0, 0, 0.1432], ["Nb", "6c", 0, 0, 0.3562], ["O", "18f", 0.0289, 0.3173, 0.2556]], "relaxed_in": "r²SCAN", "starting_structure": "a measured one from the Crystallography Open Database"}, "values": {"energy_to_exchange_two_nearby_atoms_eV": null}, "ground_state": {"method": "r²SCAN", "program": "dft", "energy_above_hull_meV_per_atom": 31, "magnetic_order": "none"}, "notes_on_the_results": {"notes": ["Its energy isn't settled. One Li lies 6.2 Å away, about as far as the supercell reaches, yet its bond to one O, which is 5.2 Å from the defect, goes from 2.25 to 2.50 Å. So the distortion may be that of the defect and its copies together, and a lone one's may differ. In a supercell of 80 atoms that repeats every 10.4 Å, the calculation gave 1.58 eV for the exchange of Li–Nb (3.46 Å). A lone swap's energy in this crystal may be very different, so nothing here counts as a value. A learned potential (PET-OMat) gave DFT its first guess.", "The remaining notes are on the crystal's structure and ground state.", "The crystal lies 31 meV per atom above another structure of this formula, a measured one (COD 2101175) in space group R3c."]}, "run_times": {"this_property": ["The learned potential PET-OMat, relaxations of a supercell with an antisite pair (80 atoms, 2 defect positions): 1.8 min on 16 vCPUs (AMD EPYC).", "r²SCAN relaxation in a fixed cell, 3 runs (80 atoms, 9 k-points): from 30 s to 45 s (both of those: 8 steps) on 16 vCPUs (AMD EPYC), summing to 1.9 min.", "r²SCAN single point, 6 runs (80 atoms): from 18 s to 47 s (both of those: 25 k-points) on 16 vCPUs (AMD EPYC), summing to 3.2 min.", "r²SCAN single point, 2 runs (10 atoms): 6 s (72 k-points) and 7 s (200 k-points) on 4 vCPUs (AMD EPYC).", "Together these used 1.8 vCPU-hours.", "Its runs, timed or not, include those on the perfect crystal."]}}